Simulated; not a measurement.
{"formula": "Hf3Ag4", "space_group": "I4/mmm", "property": "orbital make-up of the electronic states", "method": {"name": "r²SCAN, with Löwdin's projections of the states", "program": "our DFT code", "known_error": "In our tests on 61 crystals, our DFT code and VASP agreed within 0.05 eV on a centre and 1 point on a share nine times in ten, but another choice of orbitals often changes a share by 10 to 60% of itself, and typically moves a centre by 0.1 eV, or by 0.3 for an early metal's d and 0.7 for a metal's p."}, "notes": ["Our DFT code projects the states on free atoms' orbitals, made orthogonal by Löwdin's method, and our own script averages over energy, so counts and shares are approximate.", "A shell's centre is the mean energy of the middle 80% of its filled states, over all its element's atoms, and its marks are the means around their 10% and 90% points. Its count includes its share of the bonds, so a formally empty shell has one too.", "Energies are from the Fermi level, and states are counted down to −12 eV, or −17 for Hf 5d. A shell may have gaps between its marks, so its centre is a mean and needn't be a level. Weight in a distant band can pull a mark far out, and the centre too.", "Densities of states are of both spins, and are converged to about 5%, except beside narrow peaks and in dips. Those at the Fermi level are averaged over about 0.1 eV, so beside a steep edge they take in its tail.", "The rest of the states lies in shells that aren't named, such as most elements' outer s, or in no orbital, as between the atoms. Most metals' empty p shells aren't projected on, so their neighbours' counts and shares take in part of that weight.", "These states are calculated without spin–orbit coupling, which would split Hf 5d.", "The remaining notes are on the crystal's structure and ground state.", "r²SCAN can give a metal moments that are too large, or that the real one lacks, and can choose the wrong order."], "caution": "The crystal's structure or ground state is in some doubt; see the notes after the results.", "values": {"filled_shells": {"Hf 5d": {"electrons_per_atom": 3.1, "centre_eV": -1.96, "lower_mark_eV": -5.7, "upper_mark_eV": -0.4}, "Ag 4d": {"electrons_per_atom": 9.7, "centre_eV": -5.52, "lower_mark_eV": -6.5, "upper_mark_eV": -4.4}}, "states_at_the_fermi_level_per_eV_per_atom": 0.32, "mean_states_per_eV_per_atom_in_ranges_from_the_fermi_level": {"−1.5 to 0 eV": 0.62, "−0.3 to 0 eV": 0.46, "0 to 0.3 eV": 0.28, "0 to 1.5 eV": 0.55}, "shares_at_the_fermi_level_percent": {"Hf 5d": 66, "Ag 4d": 5, "the rest": 30}, "states_at_the_fermi_level_per_eV_per_atom_of_its_element": {"Hf 5d": 0.49, "Ag 4d": 0.026}}, "structure": {"cell": {"a": 3.462, "c": 22.101}, "sites": [["Hf", "2a", 0, 0, 0], ["Hf", "4e", 0, 0, 0.2916], ["Ag", "4e", 0, 0, 0.1363], ["Ag", "4e", 0, 0, 0.4299]], "relaxed_in": "r²SCAN", "starting_structure": "a calculated one, made by putting other elements into a structure from the Materials Project or the Crystallography Open Database and relaxing it with the learned potential PET-OMat"}, "ground_state": {"method": "r²SCAN", "program": "our DFT code", "energy_above_hull_meV_per_atom": 27, "magnetic_order": "antiferromagnetic", "kind_of_order_is_decided_in_this_method": false}, "notes_on_the_results": {"notes": ["Within 1.5 eV of the Fermi level the density of states, per eV and atom and averaged over about 0.1 eV, is highest (1.07) at +1.45 eV. Within 1.5 eV of the Fermi level it is lowest (0.26) at +0.25 eV.", "The remaining notes are on the crystal's structure and ground state.", "The magnetic order is undecided, since the lowest states are too close to rank with confidence."]}, "run_times": {"this_property": ["Our DFT code, r²SCAN single point with density of states (14 atoms, 300 k-points, 1,083-point k-mesh for the density of states, spin-polarised): 97 s on 16 vCPUs (AMD EPYC)."]}}